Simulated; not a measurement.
{"formula": "LuPtIn", "space_group": "P-62m", "property": "electron–phonon coupling and superconductivity", "method": {"name": "Harmonic phonons and their coupling to the electrons by linear response in PBEsol, with spin–orbit coupling, and then the isotropic Eliashberg equations, with an assumed μ* of 0.13, the conventional value (arXiv:cond-mat/9604124), which we take at the phonons' root mean square energy", "program": "dft", "known_error": "In our tests on 11 heavy superconductors it gave 0.4 to 3.4 times the measured transition temperatures, and typically 0.8 times."}, "notes": ["The mesh of phonons stands for a supercell 11 Å wide. The electrons' smearing of 0.4 eV, with which the phonons were calculated, can hide a weak charge-density wave. For the sums over the Fermi surface, the phonons and their coupling were interpolated onto a much denser mesh.", "Our own script gets the gap at 0 K, which is Δ and not 2Δ, from the isotropic transition by Mitrović's fit, the coherence length from that gap, and the penetration depth from λ and the plasma energy, as means over directions for a crystal without defects.", "It's in PBEsol since we don't run r²SCAN's linear response with spin–orbit coupling."], "caution": "Some of these results are doubtful; see the notes after them.", "structure": {"cell": {"a": 7.573, "c": 3.762}, "sites": [["Lu", "3f", 0.404, 0, 0], ["Pt", "1a", 0, 0, 0], ["Pt", "2d", "1/3", "2/3", 0.5], ["In", "3g", 0.7365, 0, 0.5]], "relaxed_in": "r²SCAN", "starting_structure": "a calculated one from the Materials Project"}, "values": {"electron_phonon_coupling_lambda": 0.47, "lambda_by_the_element_that_moves": {"Lu": 0.18, "Pt": 0.18, "In": 0.12}, "three_lowest_branches_share_of_lambda_percent": 25, "most_strongly_coupled_share_of_the_zone_that_gives_half_of_lambda_percent": 43, "superconducting_temperature_K": 0.52, "superconducting_temperature_at_other_mu_star_K": {"0.10": 0.97, "0.16": 0.24}, "superconducting_temperature_anisotropic_K": 0.58, "superconducting_temperature_by_mcmillans_formula_K": 0.6, "superconducting_temperature_by_allen_and_dynes_formula_K": 0.62, "superconducting_gap_meV": 0.08, "london_penetration_depth_nm": 67, "coherence_length_nm": 680, "sommerfeld_coefficient_with_phonon_enhancement_mJ_per_K2_per_mol_of_formula_units": 7.0, "states_of_both_spins_at_fermi_level_per_eV_per_atom": 0.68, "plasma_energy_eV": 3.6, "root_mean_square_fermi_speed_1e6_m_per_s": 0.38, "coupling_weighted_logarithmic_mean_phonon_energy_meV": 9.9, "coupling_weighted_root_mean_square_phonon_energy_meV": 12, "lambda_times_mean_square_phonon_energy_meV2": 65, "phonon_energy_below_which_half_of_lambda_lies_meV": 11, "highest_phonon_energy_meV": 24}, "ground_state": {"method": "r²SCAN", "program": "dft", "energy_above_hull_meV_per_atom": 0, "magnetic_order": "none"}, "notes_on_the_results": {"notes": ["The values aren't for the structure given, but for the one to which it relaxes again in PBEsol without spin–orbit coupling, where its volume is 2.2% smaller.", "The anisotropic transition temperature is from equations that let the gap vary over the Fermi surface, and follow the density of states away from the Fermi level. At a quarter of that temperature, the middle 90% of the states at the Fermi level have gaps of 0.067 to 0.099 meV, a spread of 37% of their mean. With a transition under 1 K, that spread is unsure, and isn't among the values.", "With an eighth of the points on the mesh for the Fermi surface, λ comes out within 1%, and the transition within 0.1 K. The full mesh's density of states is within 3% of the converged one. The phonons' own mesh wasn't refined. At q = (0, 0, 0.5) and q = (0.5, 0, 0.5) in the reciprocal axes of the cell that is given, where a distortion would double the primitive cell, the phonons are merely interpolated, so an instability there could be missed."]}, "run_times": {"this_property": ["PBEsol single point, 2 runs (9 atoms): 12 s (54 k-points) and 18 s (637 k-points) on 4 vCPUs.", "PBEsol relaxation (9 atoms, 250 k-points, 6 steps): 30 s on 4 vCPUs (Intel Xeon).", "PBEsol relaxation (9 atoms, 637 k-points, 6 steps): 12 s on 16 vCPUs (AMD EPYC).", "PBEsol+SOC DFPT electron–phonon coupling with its ground state, Boltzmann resistivity and Eliashberg equations (9 atoms, 324 k-points, 12-point q-mesh, 6,144-point fine k- and q-mesh): 50 min on 60 vCPUs (AMD EPYC).", "Together these used 50 vCPU-hours."]}}